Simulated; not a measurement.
{"formula": "MnPd3Pt2", "space_group": "Cmmm", "property": "surface energy and work function", "of": {"face": "(1 3 1)", "termination": "MnPd3Pt2, with MnPd3Pt2 at 2.26 Å beneath it as cut"}, "method": {"name": "r²SCAN on a slab", "program": "dft", "known_error": "In our r²SCAN tests on four faces of Fe and Ni, work functions were 0.25 to 1.0 eV too low, and Fe's mean surface energy matched measurement; other magnets' are untested."}, "notes": ["The slab was started in the crystal's magnetic order, and no other was tried at the face.", "The surface stress is rough: in our test on one face of a metal, it went from 0.8 to 1.9 N/m with the mesh and the thickness.", "The moments are sizes, for each element's outermost atoms, however deep those lie. Each is within a sphere whose radius is about 0.4 of its atom's shortest bond, so a change in that bond at the face changes the value by that alone.", "The cut breaks 20.2 Pd–Pt (2.75 to 2.81 Å), 10.1 Mn–Pd (2.73 to 2.76 Å), 7.6 Pd–Pd (2.75 to 2.81 Å), 5.0 Mn–Pt (2.77 Å) and 2.5 Pt–Pt (2.77 Å) bonds per nm², for the two new faces together.", "The slab is bare and stoichiometric. A learned potential (PET-OMat) chose its cut and starting positions, from which r²SCAN relaxed it. A reconstruction may have been missed, and no other thickness was tried.", "The values leave out spin–orbit coupling.", "The remaining notes are on the crystal's structure and ground state.", "r²SCAN can give a metal moments that are too large, or that the real one lacks, and can choose the wrong order."], "structure": {"cell": {"a": 3.877, "b": 11.767, "c": 3.924}, "sites": [["Mn", "2a", 0, 0, 0], ["Pd", "2c", 0.5, 0, 0.5], ["Pd", "4i", 0, 0.3365, 0], ["Pt", "4j", 0, 0.1659, 0.5]], "relaxed_in": "r²SCAN", "starting_structure": "a guess, made by putting other elements into another crystal's structure, and relaxing or resizing it with learned potentials", "slab": {"atoms": 60, "thickness_A": 11.3, "surface_cell": {"a": 5.52, "b": 14.63, "gamma": 79.5}}}, "values": {"surface_energy_J_per_m2": 1.62, "work_function_eV": 5.09, "tensile_surface_stress_averaged_over_directions_N_per_m": 2.6, "outer_atoms_move_out_from_slab_middle_A": {"Pd": 0.01, "Pt": -0.05, "Mn": -0.03}, "moment_within_spheres_of_topmost_atoms_μB": {"Mn": 4.26}, "their_moment_within_spheres_in_the_crystal_μB": {"Mn": 4.13}}, "ground_state": {"method": "r²SCAN", "program": "dft", "energy_above_hull_meV_per_atom": 8, "magnetic_order": "antiferromagnetic"}, "run_times": {"this_property": ["The learned potential PET-OMat, first guess at the structure, which DFT may not use (12 atoms): 11 s on 4 vCPUs (AMD EPYC).", "The learned potential PET-OMat, screening and relaxations of candidate slabs, 3 runs (at most 96 atoms): from 20 s (1 face) to 1.7 min (13 faces) on 16 vCPUs (Intel Xeon), summing to 2.6 min.", "r²SCAN relaxation in a fixed cell, 3 runs (spin-polarised, cell with vacuum, 4 steps): from 32 s (12 atoms, 100 k-points) to 3.1 min (60 atoms, 21 k-points) on 16 vCPUs (Intel Xeon), summing to 5.1 min.", "r²SCAN single point, 6 runs (spin-polarised): from 31 s (12 atoms, 1,190 k-points) to 4.9 min (12 atoms, 1,160 k-points) on 16 vCPUs (Intel Xeon), summing to 13 min.", "Together these used 5.6 vCPU-hours.", "These runs were for 3 cuts of its faces together."]}}